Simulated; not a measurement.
{"formula": "Ni5Rh5Ir2", "space_group": "C2/m", "property": "electric field gradients and quadrupole couplings", "method": {"name": "r²SCAN", "program": "our DFT code", "known_error": "These runs use our DFT code's usual PAW data, as the ground state did."}, "notes": ["The gradients are for atoms at rest. Vzz is the tensor's principal value of largest size. A coupling is the size of eQVzz/h, for the isotope's tabulated quadrupole moment Q (Stone, IAEA, INDC(NDS)-0833, 2021). A site's number counts its element's sites in the structure's order.", "Spin–orbit coupling is left out, which can move the gradients at and beside Ir. In our tests it moved some heavy elements' by next to nothing, and Bi's in Bi₂Se₃ by over half.", "The gradients are those of the magnetic state, whose order, uneven filling of the orbitals or slight distortion can give a site a gradient or an asymmetry that the structure's symmetry forbids. Where it makes a site's atoms differ, the largest is given. An NQR line leaves out the hyperfine field of that order, which would split it.", "The remaining notes are on the crystal's structure and ground state.", "r²SCAN can give a metal moments that are too large, or that the real one lacks, and can choose the wrong order."], "caution": "Some of these results are doubtful; see the notes after them.", "values": {"sites": {"Ni1": {"Vzz_1e21_V_per_m2": 0.52, "asymmetry": 0.29, "isotope": "61Ni", "quadrupole_coupling_size_MHz": 2.05, "highest_NQR_line_MHz": 1.04}, "Ni2": {"Vzz_1e21_V_per_m2": null}, "Ni3": {"Vzz_1e21_V_per_m2": -0.54, "asymmetry": 0.86, "isotope": "61Ni", "quadrupole_coupling_size_MHz": 2.11, "highest_NQR_line_MHz": 1.18}, "Rh1": {"Vzz_1e21_V_per_m2": -1.51, "asymmetry": 0.17}, "Rh2": {"Vzz_1e21_V_per_m2": -0.63, "asymmetry": 0.97}, "Rh3": {"Vzz_1e21_V_per_m2": 0.75, "asymmetry": 0.58}, "Ir": {"Vzz_1e21_V_per_m2": -3.15, "asymmetry": 0.23, "Vzz_axis": "towards a neighbouring Rh", "isotope": "191Ir", "quadrupole_coupling_size_MHz": 62.2, "highest_NQR_line_MHz": 31.4}}}, "structure": {"cell": {"a": 11.219, "b": 3.654, "c": 8.32, "beta": 117.37}, "sites": [["Ni", "2a", 0, 0, 0], ["Ni", "4i", 0.0793, 0, 0.7469], ["Ni", "4i", 0.1662, 0, 0.4996], ["Rh", "2d", 0, 0.5, 0.5], ["Rh", "4i", 0.2489, 0, 0.2542], ["Rh", "4i", 0.3358, 0, 0.0049], ["Ir", "4i", 0.4167, 0, 0.7471]], "relaxed_in": "r²SCAN", "starting_structure": "a calculated one from the Alexandria database"}, "ground_state": {"method": "r²SCAN", "program": "our DFT code", "energy_above_hull_meV_per_atom": 47, "magnetic_order": "ferromagnetic"}, "notes_on_the_results": {"notes": ["In 10²¹ V/m², Vzz comes out as −0.25 (asymmetry 0.35) at Ni2. That isn't given as a value, since it changes much with the k-points.", "By Löwdin's projections in our DFT code, Ir's d orbitals hold 7.94 electrons, and dxy + dx²−y² − (dxz + dyz)/2 − dz² is 0.00, with z along the axis of Vzz. These counts move charge from anions to cations, so they compare only between sites with like neighbours, and to about 0.03 electron. A positive imbalance makes Vzz more positive, but uneven p orbitals, which aren't counted, often outweigh it.", "The gradient at Ir is less sure than the known error says.", "The gradient at Ni1 and Ni3 is less sure than the known error says. In our repeats of gradients over 0.3 × 10²¹ V/m² that passed our other checks, our DFT code's and VASP's sizes differed by over a quarter at 17 of 48 sites of Ni, against 4% of the sites of most other elements.", "At Ni1, Ni3, Rh1, Rh2 and Rh3, a coarser mesh of k-points may change the gradient by up to a quarter, or by 0.04 × 10²¹ V/m² where it is small.", "Where the asymmetry is near 1, Vzz's sign and axis say little."]}, "run_times": {"this_property": ["Our DFT code, r²SCAN single point with electric field gradients (12 atoms, 1,152 k-points, spin-polarised): 96 s on 16 vCPUs (Intel Xeon).", "Our DFT code, r²SCAN single point with electric field gradients on a coarser k-mesh as a check (12 atoms, 735 k-points, spin-polarised): 55 s on 16 vCPUs (Intel Xeon).", "Our DFT code, r²SCAN single point (12 atoms, 735 k-points, spin-polarised): 59 s on 16 vCPUs (AMD EPYC).", "Together these used 56 vCPU-minutes."]}}